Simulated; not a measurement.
{"formula": "YBiNi2O6", "space_group": "R3", "property": "surface energy and band edges", "of": {"face": "(1 0 -1 1)", "terminations": ["O, with Ni at 0.62 Å, O at 1.07 Å and O at 1.54 Å beneath it as cut", "Bi, with O at 0.35 Å beneath it as cut"]}, "method": {"name": "r²SCAN+U (U = 2.4 eV on Ni) on a slab", "program": "dft"}, "notes": ["The cut breaks 11.1 Bi–O (2.11 to 2.15 Å) and 11.1 Ni–O (2.03 to 2.14 Å) bonds per nm², for the two new faces together.", "The slab's two sides differ, so its energy and stress are their means, and any pair of numbers is in the order of the terminations.", "With a U, the d or f electrons at a face may have several states, and no other was sought.", "The slab is bare and stoichiometric. A learned potential (PET-OMat) chose its cut.", "The values leave out spin–orbit coupling.", "The remaining notes are on the crystal's structure and ground state.", "In our tests on oxides of divalent Mn or Ni, the gap in r²SCAN with a U was mostly too narrow, by up to 1.8 eV.", "r²SCAN+U can choose the wrong magnetic order, or give one to a crystal that really has none."], "caution": "Some of these results are doubtful; see the notes after them.", "structure": {"cell": {"a": 5.374, "c": 14.348}, "sites": [["Y", "3a", 0, 0, 0], ["Bi", "3a", 0, 0, 0.4895], ["Ni", "3a", 0, 0, 0.2853], ["Ni", "3a", 0, 0, 0.7881], ["O", "9b", 0.0151, 0.3148, 0.8824], ["O", "9b", 0.0247, 0.6285, 0.0532]], "relaxed_in": "r²SCAN+U (U = 2.4 eV on Ni)", "starting_structure": "a calculated one from the Alexandria database", "slab": {"atoms": 50, "thickness_A": 22.1, "surface_cell": {"a": 5.37, "b": 5.7, "gamma": 118.1}}}, "values": {"mean_surface_energy_J_per_m2": null, "ionisation_energy_eV": null, "electron_affinity_eV": null}, "ground_state": {"method": "r²SCAN+U", "program": "dft", "energy_above_hull_meV_per_atom": 28, "magnetic_order": "ferrimagnetic"}, "notes_on_the_results": {"notes": ["Those differ slightly, which adds to the error of any difference between the runs, and can by itself fail a check.", "As cut, the slab has an electric field inside, from a polar cut or from charge that passes between its sides, and it wasn't relaxed. Another termination of this face needn't have one. Such a field tilts a slab's levels, and makes its energy depend on its thickness. So its figures are unreliable, and none is given as a value.", "The remaining notes are on the crystal's structure and ground state.", "Its opposed Ni moments are equal, as in an antiferromagnet, and it counts as ferrimagnetic only because no symmetry relates their sites."], "on_the_method": {"known_error": "None applies, since it gives no value."}}, "run_times": {"this_property": ["The learned potential PET-OMat, first guess at the structure, which DFT may not use (10 atoms): 11 s on 4 vCPUs (AMD EPYC).", "The learned potential PET-OMat, screening and relaxations of candidate slabs, 4 runs (at most 96 atoms): from 89 s (1 face) to 4.8 min (14 faces) on 16 vCPUs (AMD EPYC), summing to 12 min.", "r²SCAN+U single point, 2 runs (50 atoms, spin-polarised, cell with vacuum): 2.1 min (16 k-points) and 12 min (121 k-points) on 16 vCPUs.", "r²SCAN+U single point, 5 runs (spin-polarised): from 20 s (10 atoms, 96 k-points) to 50 s (20 atoms, 48 k-points) on 4 vCPUs (AMD EPYC), summing to 2.6 min.", "r²SCAN+U single point, 23 runs (spin-polarised): from 15 s (20 atoms, 56 k-points) to 8.1 min (60 atoms, 77 k-points, cell with vacuum) on 16 vCPUs (AMD EPYC), summing to 68 min.", "r²SCAN+U single point, 3 runs (spin-polarised, cell with vacuum): from 13 min (100 atoms, 60 k-points) to 19 min (120 atoms, 44 k-points) on 32 vCPUs (AMD EPYC), summing to 46 min.", "r²SCAN+U relaxation in a fixed cell, 5 runs (spin-polarised, cell with vacuum): from 44 s (30 atoms, 9 k-points, 7 steps) to 12 min (100 atoms, 15 k-points, 11 steps) on 16 vCPUs (AMD EPYC), summing to 24 min.", "r²SCAN+U single point with band energies, 2 runs (spin-polarised, cell with vacuum): 7.6 min (50 atoms, 110 k-points, bands at 38 k-points) and 9.8 min (100 atoms, 18 k-points, bands at 22 k-points) on 16 vCPUs (AMD EPYC).", "r²SCAN+U single point with band energies (10 atoms, 4×4×4 k-mesh, bands at 1 k-point, spin-polarised): 8 s on 4 vCPUs (AMD EPYC).", "HSE06 single point (10 atoms, 4×4×4 k-mesh, spin-polarised): 26 s on 16 vCPUs (AMD EPYC).", "HSE06 single point, 2 runs (spin-polarised, cell with vacuum): 3.6 min (30 atoms, 16 k-points) and 6.2 min (60 atoms, 6 k-points) on 16 vCPUs (AMD EPYC).", "Together these used 63 vCPU-hours.", "These runs were for 7 cuts of its faces together."]}}